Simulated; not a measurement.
{"formula": "ZnTe", "space_group": "F-43m", "property": "the elastic constants, and the bulk, shear and Young's moduli", "method": {"name": "small strains, starting from the crystal as relaxed in rVV10", "program": "VASP 6.6.1", "run_in": "rVV10", "as_run": ["VASP strained the relaxed crystal, in rVV10."], "in_general": "The cell is strained slightly along each independent direction, its atoms are relaxed, and the elastic constants are read from the stresses, in the ground state's own method and magnetic order. The moduli are Hill's means for a dense polycrystal at 0 K. They say how a perfect crystal gives at first, and nothing of when it yields or breaks. Our DFT code, VASP or ABINIT gives the forces and stresses, and our own scripts fit the constants to them. Outside our DFT code they also relax the atoms, and they correct VASP's stress for its cutoff."}, "notes": ["VASP strained the relaxed crystal, in rVV10."], "values": {"bulk_modulus_in_GPa": 44, "shear_modulus_in_GPa": 21, "Young's_modulus_in_GPa": 55}, "structure": {"cell": {"a": 6.205}, "sites": [["Zn", "4a", 0, 0, 0], ["Te", "4c", 0.25, 0.25, 0.25]], "relaxed_in": "rVV10", "starting_structure": "a measured one from the Crystallography Open Database"}, "notes_on_the_results": {"notes": ["Elastic constants in GPa (atoms relaxed under strains of about 1%): C₁₁ = 61.8, C₁₂ = 34.7, C₄₄ = 28.7.", "A polycrystal, by Hill's mean: bulk modulus 43.8 GPa, shear modulus 21.2 GPa, Young's modulus 54.8 GPa, Poisson's ratio 0.29."]}, "run_times": {"this_calculation": ["The learned potential PET-OMat, finite-difference Hessian to precondition DFT's relaxation, 2 runs (2 atoms): 10 s each on 4 vCPUs (AMD EPYC).", "VASP, rVV10 relaxation in a fixed cell for the elastic constants, 2 runs (2 atoms, 1,024 k-points, 3 steps): 58 to 63 s each on 16 vCPUs.", "Together these used 34 vCPU-minutes."]}}